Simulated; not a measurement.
{"step": "CHCHCCHO* → CHCHCCO* + H*", "face": "Ir(100)", "about": "Part of a network of reactions for the thermal atomic layer deposition of Ir on itself. The slab was cut from the crystal at rev-vdW-DF2's lattice (a = 3.859 Å), and is 7.7 Å thick, with its lowest 60% of atoms held. In rev-vdW-DF2 its surface energy is 22% above that of the lowest face that was tried, (111). In rev-vdW-DF2's tests of this slab with Cl, CO and an adatom, a finer k-mesh than the energies' moved an energy of adsorption by up to 0.009 eV (0.5%), a wider cell (where the site was the same) by 0.02 eV (0.9%), and more held layers by 0.06 eV (3.3%), where the percentages are of those energies' mean size. This face is as it was cut. A real clean Ir(100) takes on a denser, nearly hexagonal top layer, which many adsorbates undo, and which wasn't calculated.", "method": "Plane-wave PAW DFT in our DFT code. rev-vdW-DF2 made the structures and vibrations, from starts that learned potentials proposed, and r²SCAN+rVV10, optB88-vdW and RPBE are single points on those structures. optB88-vdW is close kin to rev-vdW-DF2, so their agreement shows little, and RPBE has no dispersion, so it binds large fragments too weakly. A star marks what is adsorbed. Each fragment is alone in its cell on a clean face, where a film that grows is crowded and rough. Energies are electronic, with no zero-point energy unless they say so. The slab is Ir80, with its lowest 48 atoms held, in a cell of 1.19 nm² by 25 Å, with a dipole correction. Its k-mesh is 2×2 shifted for structures and 3×3 shifted for energies, which are extrapolated from a Gaussian smearing of 0.2 eV. Each energy had a search for lower electronic states. rev-vdW-DF2's also tested for a magnet, and the other methods have spin only where it found one. Wavenumbers are with the slab held still, so by the reduced mass the stretch of a bond to one of its atoms is too low, by up to about half where that atom is much the lighter. Reactants and products are each at their lowest found, and apart, from runs that aren't among those timed here. Atoms count as bonded within 1.22 times the sum of their covalent radii plus 0.1 Å, and hollows of different stacking aren't told apart.", "search": "The learned potential PET-MAD began 18 scans and 40 guesses with the bonds half made, and refined the lowest, which it also tried at 24 other places. Another learned potential climbed from 32 copies of the lowest tops. DFT tried 2 of the lowest paths, and a lower one may exist. Moves between sites and conformers are taken to be faster than the step. One calculator jumped between all these structures, which is the likely cause of any warning on its trajectory's energy.", "known_errors": ["Against 15 barriers of small molecules on Ru, Rh, Ir and NiAl, derived from measurements (three are those of functionals that match molecular beams, one of them RPBE), the mean absolute error was 0.41 eV (46% of the mean size) in rev-vdW-DF2, 0.50 (55%) in r²SCAN+rVV10, 0.35 (39%) in optB88-vdW and 0.16 (18%) in RPBE. On average rev-vdW-DF2 put the 7 from the gas 0.56 eV (77%) too low, the 5 splittings on the surface 0.29 eV (31%) too low and the 3 recombinations 0.28 eV (22%) too high. In rev-vdW-DF2, 29 differences between them of over 0.2 eV (0.87 on average) were 58% off, and 86% had the right sign. So rev-vdW-DF2 missed our pass mark (0.2 eV and 25%, with differences under 50% off and 85% right in sign). RPBE met it. Trends between faces are barely tested. No measured case had a halogen, a precursor or a large ligand, or was on Mo or a silicide.", "A random 162 steps were searched again on PET-MAD alone, about three times as hard and from another seed. In rev-vdW-DF2 its top was over 0.1 eV lower (about 14% of a typical barrier) in 24, and that much higher in 11. Only 10 of the lower ones were converged saddles that lead to the products, and those were at most 0.5 eV lower.", "As a test of the program alone, VASP made r²SCAN+rVV10 single points on the same structures for 1099 steps of smaller fragments without spin. Its barriers differed from our DFT code's by a mean 0.004 eV (0.6% of their mean size), and by at most 0.03."], "outcome": "The top is a saddle that was converged on DFT's forces, with a negative curvature along its mode. DFT relaxations from its two sides gave the structures before and after it. Those could stop at 0.05 eV/Å, so either may be a shelf and no true minimum.", "top_above_the_reactants_eV": {"rev-vdW-DF2": 0.73, "r²SCAN+rVV10": 0.89, "optB88-vdW": 0.74, "RPBE": 0.48, "range": "0.41 eV, 58% of their mean size (0.16 eV without RPBE)"}, "reaction_energy_eV": {"rev-vdW-DF2": 0.07, "r²SCAN+rVV10": 0.16, "optB88-vdW": 0.1, "RPBE": -0.14, "range": "0.30 eV, 255% of their mean size (0.09 eV without RPBE)", "signs": "differ, but only by RPBE's"}, "rates": {"about": "By transition-state theory, at kT/h over the highest in free energy of the top and the two sides, with no tunnelling, diffusion or count of equivalent paths. Where two fragments meet, a constant is per site, and is to be multiplied by both coverages. The adsorbate's atoms vibrate harmonically on a rigid slab, with imaginary modes and those under 50 cm⁻¹ raised to that, which understates the entropy of what is loosely bound.", "°C": [200, 300, 400], "forward": {"rev-vdW-DF2_zero_point_change_to_the_top_eV": -0.2, "rev-vdW-DF2_prefactor_over_the_top_at_300_°C_per_s": "8.5e+13", "log10_rate_constant_per_s": {"rev-vdW-DF2": [8.1, 9.2, 10.0], "r²SCAN+rVV10": [6.4, 7.8, 8.8], "optB88-vdW": [8.0, 9.1, 9.9], "RPBE": [10.8, 11.5, 11.9], "range": [4.4, 3.7, 3.1], "range_without_RPBE": [1.7, 1.4, 1.2]}}, "backward": {"rev-vdW-DF2_zero_point_change_to_the_top_eV": -0.03, "rev-vdW-DF2_prefactor_over_the_top_at_300_°C_per_s": "1.5e+13", "log10_rate_constant_per_s": {"rev-vdW-DF2": [6.4, 7.6, 8.5], "r²SCAN+rVV10": [5.7, 7.1, 8.0], "optB88-vdW": [6.6, 7.8, 8.6], "RPBE": [6.8, 8.0, 8.8], "range": [1.1, 0.9, 0.8], "range_without_RPBE": [0.9, 0.7, 0.6]}}}, "in_rev-vdW-DF2": {"apart": {"CHCHCCHO*": "C to 2 Ir (×2); C to 1 Ir (×2); O to 2 Ir", "CHCHCCO*": "C to 2 Ir (×2); C to 1 Ir (×2)", "H*": "H to 2 Ir"}, "along_the_path": {"before": {"eV_against_the_top_on_the_structures_mesh": -0.1, "parting_C6–H7_Å": 1.16, "bonded": "C to 2 Ir (×2)"}, "top": {"eV_against_the_top_on_the_structures_mesh": 0.0, "parting_C6–H7_Å": 1.58, "bonded": "C to 2 Ir (×2); C to 1 Ir; H to 2 Ir"}, "after": {"eV_against_the_top_on_the_structures_mesh": -0.31, "parting_C6–H7_Å": 2.62, "bonded": "C to 2 Ir (×2); C to 1 Ir; H to 2 Ir"}}, "at_the_top": {"bonds_to_the_slab_Å": {"C1–Ir(s)": [2.07, 2.12], "C3–Ir(s)": [2.45], "C5–Ir(s)": [2.04, 2.11], "H7–Ir(s)": [1.87, 1.89]}, "own_bonds_Å": {"C1–H2": 1.1, "C1–C3": 1.45, "C3–H4": 1.1, "C3–C5": 1.45, "C5–C6": 1.44, "C6–O8": 1.18}, "bader_charge_e": -0.48, "bader_charges_e": {"C1": -0.24, "H2": 0.07, "C3": -0.04, "H4": 0.08, "C5": -0.18, "C6": 0.98, "H7": -0.1, "O8": -1.03}, "work_function_eV": {"clean": 5.81, "with_it": 5.51}, "d_band_centre_of_the_bonded_atoms_when_clean_eV": -2.02, "largest_move_of_a_slab_atom_Å": 0.13, "wavenumbers_cm-1": "391i 39 124 222 254 329 367 385 489 541 588 667 755 761 869 956 1028 1126 1174 1181 1333 1844 3003 3026", "structure_Å": "C1 0.00 0.00 1.62; H2 -0.05 -0.79 2.39; C3 -0.51 1.29 2.02; H4 -1.21 1.33 2.87; C5 0.05 2.54 1.55; C6 -0.30 3.76 2.24; H7 0.04 4.94 1.26; O8 -0.58 4.15 3.31; Ir(s) 1.36 -0.27 0.09; Ir(s) -1.39 -0.32 0.05; Ir(s) -1.46 2.45 0.08; Ir(s) 1.44 2.47 0.05; Ir(s) 1.41 5.19 0.01; Ir(s) -1.37 5.18 0.03"}}, "run_times": ["a search for a fragment's poses with the learned potential PET-MAD (88 atoms): 917 s on 16 vCPUs (AMD EPYC).", "a search for a step's saddles with the learned potential PET-MAD (88 atoms): 1,985 s on 16 vCPUs (Intel Xeon).", "rev-vdW-DF2 search for a saddle and its ends in our DFT code, with the learned potential PET-MAD choosing the steps, 2 runs (88 atoms): 819 to 1,194 s each on 16 vCPUs (AMD EPYC, Intel Xeon).", "rev-vdW-DF2 relaxation of a slab in our DFT code (80 atoms): 58 s on 16 vCPUs (Intel Xeon).", "rev-vdW-DF2 single point on a slab in our DFT code, with a search for lower electronic states, 3 runs (80 to 88 atoms): 29 to 929 s each on 16 vCPUs (AMD EPYC, Intel Xeon).", "r²SCAN+rVV10 single point on a slab in our DFT code, with a search for lower electronic states, 2 runs (80 to 88 atoms): 193 to 296 s each on 16 vCPUs (AMD EPYC).", "optB88-vdW single point on a slab in our DFT code, with a search for lower electronic states, 2 runs (80 to 88 atoms): 49 to 60 s each on 16 vCPUs (AMD EPYC).", "RPBE single point on a slab in our DFT code, with a search for lower electronic states, 2 runs (80 to 88 atoms): 56 to 58 s each on 16 vCPUs (AMD EPYC).", "searches for saddles and their ends with a learned potential, and not DFT (88 atoms): 6 s on one shared H100.", "rev-vdW-DF2 force constants of an adsorbate by finite differences in our DFT code, 2 runs (88 atoms): 491 to 562 s each on 16 vCPUs (AMD EPYC)."]}